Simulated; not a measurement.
{"formula": "Tl2PbThS4", "space_group": "P2/m", "property": "effective masses", "method": {"name": "r²SCAN+rVV10 without spin–orbit coupling or phonons, as the bare bands' conductivity masses, averaged over each edge's carriers at 300 K", "program": "The DFT code and BoltzTraP2 26.3.1", "known_error": "We have no test on the bands of thorium, whose masses depend strongly on the functional."}, "notes": ["A carrier's mass is the harmonic mean over directions.", "The distance to the next band is the least at one k-point, among the states within 0.1 eV of the edge.", "In reality an actinide's 5f bands are much changed by spin–orbit coupling and by correlation, which are left out, so the figures for any edge that is made of them are only a rough guide.", "Coordinates of k are in the reciprocal axes of the conventional cell.", "The remaining notes are on the crystal's structure and ground state.", "Without spin–orbit coupling, the gap in r²SCAN+rVV10 of a compound of Pb, Bi or Po can be far wider than the real one, as it is in PbTe and Bi₂Te₃.", "With spin–orbit coupling a gap in r²SCAN+rVV10 is usually too narrow, so it needn't be nearer the real one than the gap without."], "structure": {"cell": {"a": 7.293, "b": 4.206, "c": 7.727, "beta": 107.97}, "sites": [["Tl", "1a", 0, 0, 0], ["Tl", "1e", 0.5, 0.5, 0], ["Pb", "1f", 0, 0.5, 0.5], ["Th", "1g", 0.5, 0, 0.5], ["S", "2m", 0.2576, 0, 0.7117], ["S", "2n", 0.2795, 0.5, 0.2926]], "relaxed_in": "r²SCAN+rVV10", "starting_structure": "a calculated one from the Alexandria database"}, "values": {"electron_mass_mₑ": 0.4, "electron_masses_by_direction_mₑ": {"at 3° from [101]": 0.31, "along b": 0.33, "at 6° from [10−1]": 0.87}, "electron_density_of_states_mass_mₑ": 0.52, "effective_density_of_conduction_states_at_300_K_per_cm3": 9.4e+18, "conduction_bottom_at": "zone-boundary point k = (0.5, 0.5, −0.5)", "distance_to_the_next_conduction_band_eV": 0.02, "hole_mass_mₑ": 0.38, "hole_masses_by_direction_mₑ": {"along b": 0.23, "at 3° from [101]": 0.3, "at 7° from [10−1]": 3.0}, "hole_density_of_states_mass_mₑ": 0.55, "effective_density_of_valence_states_at_300_K_per_cm3": 1e+19, "valence_top_at": "zone-boundary point k = (0.5, 0, −0.5)", "distance_to_the_next_valence_band_eV": 0.93}, "ground_state": {"method": "r²SCAN+rVV10", "program": "dft", "energy_above_hull_meV_per_atom": 24, "magnetic_order": "none"}, "run_times": {"this_property": ["r²SCAN+rVV10 single point with band energies, 5 runs (8 atoms, 48 k-points): from 6 s (bands at 72 k-points) to 20 s (bands at 320 k-points) on 16 vCPUs (Intel Xeon), summing to 61 s.", "BoltzTraP2, band interpolation and Boltzmann transport (8 atoms, 3 bands, 569 irreducible k-points): 5 s on 4 vCPUs (AMD EPYC).", "Together these used 17 vCPU-minutes."]}}